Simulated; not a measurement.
{"formula": "Ba4Sb2O9", "space_group": "P6_3/m", "property": "electronic permittivity and Born charges", "method": {"name": "HSE06 perturbation theory, with the ions held, on the structure from r²SCAN", "program": "dft", "known_error": "In our tests of HSE06 on 19 crystals without moments, the electronic permittivity was typically 2% from the measured one, and at worst 35% too low."}, "notes": ["The indices and the reflectance, at normal incidence, hold well below the gap and above the vibrations, and the polarisability is by Clausius and Mossotti's relation. A single permittivity is a mean over directions, and the single index and the reflectance follow from the mean electronic permittivity. The principal indices are listed lowest first, and the birefringence is their spread.", "Tensors have x along a and y in the plane of a and b, and a Born tensor is that of the atom at its site's listed position, with a row for each direction of the field. An element's sites are numbered in the structure's order.", "The structure's stability wasn't tested in HSE06.", "The values leave out spin–orbit coupling.", "The remaining notes are on the crystal's structure and ground state.", "The gap in r²SCAN is typically 20 to 30% too narrow, by our tests."], "values": {"electronic_permittivity": 3.36, "refractive_index": 1.83, "principal_refractive_indices": [1.801, 1.847, 1.847], "birefringence": 0.046, "reflectance_below_the_gap": 0.086, "electronic_polarisability_Å3_per_formula_unit": 27.9, "electronic_permittivity_tensor": [[3.41, 0, 0], [0, 3.41, 0], [0, 0, 3.25]], "born_charges_e": [{"site": "Ba1", "mean": 2.59, "tensor": [[2.82, -0.03, 0], [0.03, 2.82, 0], [0, 0, 2.13]]}, {"site": "Ba2", "mean": 2.99, "tensor": [[2.55, 0.1, 0], [-0.1, 2.55, 0], [0, 0, 3.88]]}, {"site": "Ba3", "mean": 2.71, "tensor": [[3.03, -0.04, 0], [0.04, 3.03, 0], [0, 0, 2.07]]}, {"site": "Sb", "mean": 4.14, "tensor": [[4.13, 0.03, 0], [-0.03, 4.13, 0], [0, 0, 4.16]]}, {"site": "O1", "mean": -2.15, "tensor": [[-1.82, -0.16, 0], [-0.16, -2.41, 0], [0, 0, -2.23]]}, {"site": "O2", "mean": -2.14, "tensor": [[-2.03, -0.16, -0.04], [-0.15, -2.41, -0.54], [0.01, -0.56, -1.97]]}]}, "structure": {"cell": {"a": 6.102, "c": 16.468}, "sites": [["Ba", "2a", 0, 0, 0.25], ["Ba", "2b", 0, 0, 0], ["Ba", "4f", "1/3", "2/3", 0.1258], ["Sb", "4f", "1/3", "2/3", 0.6613], ["O", "6h", 0.4785, 0.0497, 0.25], ["O", "12i", 0.1104, 0.3529, 0.6072]], "relaxed_in": "r²SCAN", "starting_structure": "a guess, made by putting other elements into another crystal's structure, and relaxing or resizing it with learned potentials"}, "ground_state": {"method": "r²SCAN", "program": "dft", "energy_above_hull_meV_per_atom": 0, "magnetic_order": "none"}, "run_times": {"this_property": ["HSE06 single point (30 atoms, 9 k-points): 19 s on 16 vCPUs (AMD EPYC).", "HSE06 DFPT permittivity and Born charges with their ground state (30 atoms, 9 k-points, further k-points of its own for the field's response): 57 s on 32 vCPUs (AMD EPYC).", "Together these used 35 vCPU-minutes."]}}